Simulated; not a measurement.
{"material": "Fd-3m Pd₁₃Te₃(100) on Pm-3m LaMg(100)", "family": "joints between two conductors", "design": {"substrate": "LaMg", "film": "Pd13Te3", "fit": 1}, "method": "One abrupt interface between two stoichiometric slabs in vacuum, at 0 K, with the film strained to the substrate. Indices are on the axes of each space group's standard setting. Each crystal was relaxed beforehand in r²SCAN+rVV10 in VASP. The learned potential PET-MAD ranked its faces and endings, and with D3 chose the arrangement, and but for magnetic metals and some other magnets set the film's thinning and inner displacements and each slab's far face, which DFT holds as they are. r²SCAN+rVV10 in our DFT code (PAW, 480 eV, dipole correction) relaxed up to 6 Å on each side of the interface, and the same atoms of each slab alone, for up to three pairs of endings. The values are those of the pair with the highest work of separation less the cost of its two cuts, which is the potential's less what the bare slabs gain in DFT.", "check_against_measurements": {"summary": "The works were compared with published values for 30 pairs. The 6 pairs of solid elements, whose values rest on estimated surface energies, were 0.27 J/m² off (root mean square), but the 24 of a metal on a carbide, nitride or boride, mostly measured as liquid drops and then raised by 28% (the median by which the solid metals' calculated surface energies exceed their liquids' measured surface tensions), were 1.3 J/m² too high on average, and their differences hardly beat predicting none (1.15 against 1.26 J/m²). The work functions of 41 faces, nearly all of elements, were 0.31 eV off, and 0.11 eV too low on average. Works between other compounds, and the distance, are unchecked. About a fifth of the library was added after this comparison: most of its magnets, ordered alloys and semimetals, every crystal of over 24 atoms, and those with Pr, Nd or a noble gas.", "properties": {"work of separation": {"bar": "missed, with an error in a change of 1.18 J/m², against a bar of 0.45 and 1.44 for predicting no change", "least_change_taken_as_resolved": "1.45 J/m²"}, "contact potential": {"bar": "missed, with an error in a change of 0.41 eV, against a bar of 0.30 and 0.82 for predicting no change", "least_change_taken_as_resolved": "0.45 eV"}}}, "warnings": ["Only those faces of Pd₁₃Te₃ that have small cells were tried, so it may have one of lower energy.", "Nothing tests how far the two crystals would react in time, or whether this interface could be grown. Other faces, endings or oxygen contents can give very different values."], "caution": "Some of these results are doubtful; see the notes after them.", "substrate": {"formula": "LaMg", "space_group": "Pm-3m", "lattice_lengths_A": [3.963, 3.963, 3.963], "face": "(100)", "cells_in_the_ending": 1, "outer_planes_before_relaxing": "La, Mg at 2.0 Å", "on_the_relaxed_bare_face": "each element's outermost atom lies at a depth of 0.0 Å for La and 1.8 Å for Mg", "bare_work_function_eV": 2.52}, "film": {"formula": "Pd13Te3", "space_group": "Fd-3m", "lattice_lengths_A": [12.745, 12.745, 12.745], "face": "(100)", "cells_in_the_ending": 1, "outer_planes_before_relaxing": "Pd₆Te, Pd at 0.3 Å, Pd₆Te₂ at 1.8 Å", "on_the_relaxed_bare_face": "each element's outermost atom lies at a depth of 0.0 Å for Pd and 0.1 Å for Te", "note": "The lattice lengths are the unstrained crystal's, and the bare levels the strained film's.", "bare_work_function_eV": 4.84}, "fit": "1 cell of Pd₁₃Te₃(100) on 5 of LaMg(100), with [01-1] along [012], in 78.5 Å² and 94 atoms; the film is strained by −1.7% and −1.7% in the plane and +3.2% along its normal", "values": {"work_of_separation_J_per_m2": 3.9, "shortest_distance_across_A": 2.57, "contact_potential_eV": 2.32}, "standard_errors": {}, "definitions": {"work_of_separation_J_per_m2": "The energy to part the interface into two relaxed slabs, with the film still strained.", "shortest_distance_across_A": "The shortest distance between an atom of the substrate and one of the film.", "contact_potential_eV": "The film's work function less the substrate's, on the bare faces that join."}, "search": ["the learned potential PET-MAD, with D3's dispersion, relaxed 64 placings of 6 pairs of endings, and has a work of separation of 4.02 J/m² for this one", "LaMg ends, before relaxing and in one cell of its face, in La, Mg at 2.0 Å", "Pd₁₃Te₃ ends, before relaxing and in one cell of its face, in Pd₆Te, Pd at 0.3 Å, Pd₆Te₂ at 1.8 Å"], "other_endings": ["in the same DFT with Pd₁₃Te₃ ending in Pd₃Te, Pd₆Te at 1.6 Å, Pd at 1.8 Å (the cut goes through a plane of Pd₆Te₂, and leaves it partly filled, with Pd₃Te), which ranks 0.41 J/m² behind: contact potential +2.18 eV and work of separation 3.49 J/m², with a bare work function of 4.71 eV for Pd₁₃Te₃ and Pd–La nearest across (its joined cell's furthest atom, of Pd, moved 1.51 Å; less sure, for a rearranged joined cell)", "in the same DFT with Pd₁₃Te₃ ending in Pd₃Te, Pd₆Te at 1.7 Å, Pd at 1.9 Å (the cut goes through a plane of Pd₆Te₂, and leaves it partly filled, with Pd₃Te), which ranks 0.46 J/m² behind: contact potential +2.22 eV and work of separation 3.43 J/m², with a bare work function of 4.74 eV for Pd₁₃Te₃ and Pd–Mg nearest across (its joined cell's furthest atom, of Pd, moved 2.07 Å; less sure, for a rearranged joined cell, a rearranged bare slab, the start of a reaction or of mixing and a slab that may have changed form)"], "bonding": "shortest distance across 2.57 Å (Pd–Mg, the film's atom first); contacts within 1.17 times their covalent radii and 0.7 Å of both atoms' shortest: Pd–Mg 3.8 per nm² at 2.57–3.07 Å, Pd–La 35.6 per nm² at 2.70–3.35 Å, Te–Mg 1.3 per nm² at 3.03 Å, Te–La 6.4 per nm² at 3.08–3.43 Å", "structure": {"cell_A": [[3.963, 7.927, 0.0], [-7.927, 3.963, 0.0], [0.0, 0.0, 38.4]], "symbols": "Mg La Mg La Mg La Mg La Mg La Mg La Mg La Mg La Mg La Mg La Mg La Mg La Mg La Mg La Mg La Pd Pd Pd Pd Te Te Pd Pd Pd Pd Pd Pd Pd Pd Te Pd Pd Pd Pd Pd Te Te Pd Pd Pd Pd Pd Pd Pd Pd Te Pd Pd Pd Pd Pd Te Te Pd Pd Pd Pd Pd Pd Pd Pd Te Pd Pd Pd Pd Pd Te Te Pd Pd Pd Pd Pd Pd Pd Pd Te Pd", "substrate_atoms": 30, "positions_from_the_learned_potential_A": [[-1.98, 5.94, 7.51], [-3.96, 3.96, 9.48], [-1.98, 5.94, 11.47], [-4.08, 4.02, 13.42], [-1.78, 5.74, 15.36], [-3.96, 3.95, 17.45], [-1.98, 9.9, 7.51], [-3.96, 7.92, 9.48], [-1.98, 9.91, 11.47], [-3.92, 7.9, 13.5], [-2.02, 9.99, 15.6], [-3.71, 7.89, 17.62], [-5.94, 5.94, 7.51], [-3.96, 11.89, 9.48], [-5.94, 5.94, 11.47], [3.82, 7.76, 13.58], [-6.22, 6.01, 15.46], [-4.0, 11.53, 18.2], [1.98, 5.94, 7.51], [0.0, 3.96, 9.48], [1.98, 5.94, 11.47], [0.08, 4.01, 13.24], [1.83, 5.46, 15.78], [-0.42, 4.51, 18.88], [-1.98, 1.97, 7.51], [0.0, 7.92, 9.48], [-1.98, 1.98, 11.47], [0.05, 7.96, 13.47], [-1.73, 2.31, 15.29], [0.24, 7.95, 17.16], [1.33, 2.97, 30.89], [3.64, 7.6, 30.89], [-1.4, 2.28, 30.69], [-5.52, 4.34, 30.68], [-3.37, 8.23, 30.87], [0.41, 6.33, 30.87], [-0.48, 9.28, 30.73], [-2.48, 5.25, 30.73], [-1.48, 7.27, 29.26], [2.48, 5.29, 29.34], [-4.48, 6.46, 29.23], [1.53, 8.08, 29.22], [-2.63, 10.17, 29.21], [-0.33, 4.37, 29.22], [-3.46, 3.3, 29.47], [0.5, 1.32, 28.94], [-5.19, 4.18, 27.75], [-1.73, 2.44, 27.75], [-2.48, 5.28, 27.59], [-0.48, 9.26, 27.59], [3.45, 7.23, 27.6], [1.51, 3.34, 27.6], [0.36, 6.35, 27.46], [-3.32, 8.19, 27.46], [2.48, 5.29, 26.08], [0.5, 1.32, 25.97], [-0.44, 4.14, 25.97], [-2.52, 10.4, 25.97], [1.65, 8.31, 25.97], [-4.61, 6.23, 25.97], [-1.48, 7.27, 25.97], [-3.46, 3.31, 25.82], [-0.57, 9.08, 24.46], [-2.39, 5.46, 24.46], [-3.47, 8.23, 24.39], [0.47, 6.25, 24.23], [-1.47, 2.26, 24.35], [-5.46, 4.33, 24.41], [1.57, 3.44, 24.24], [3.23, 7.12, 24.17], [0.6, 1.23, 22.75], [-3.56, 3.29, 22.87], [1.44, 8.58, 22.54], [-4.53, 6.07, 22.62], [-0.42, 3.78, 22.47], [-2.49, 10.38, 22.82], [-5.24, 9.06, 22.63], [-1.52, 7.52, 22.56], [1.2, 8.27, 19.73], [-3.51, 8.68, 20.5], [3.34, 7.17, 21.09], [-6.1, 7.43, 20.76], [-2.24, 5.3, 21.6], [-0.84, 9.53, 21.05], [-5.9, 4.1, 20.5], [-0.46, 1.85, 20.33], [-2.9, 3.18, 20.07], [-1.37, 7.17, 19.56], [-1.64, 9.78, 18.49], [0.62, 6.08, 21.32], [-3.83, 5.88, 19.7], [-1.74, 2.06, 17.85], [-6.19, 6.11, 18.42], [2.08, 5.71, 18.87]], "relaxed_positions_A": [[-1.98, 5.94, 7.51], [-3.96, 3.96, 9.48], [-1.98, 5.94, 11.47], [-4.08, 3.99, 13.41], [-1.85, 5.74, 15.35], [-3.97, 3.9, 17.5], [-1.98, 9.9, 7.51], [-3.96, 7.92, 9.48], [-1.98, 9.91, 11.47], [-3.91, 7.88, 13.49], [-2.05, 10.0, 15.58], [-3.72, 7.86, 17.58], [-5.94, 5.94, 7.51], [-3.96, 11.89, 9.48], [-5.94, 5.94, 11.47], [3.88, 7.77, 13.49], [-6.15, 5.96, 15.47], [-4.01, 11.56, 18.16], [1.98, 5.94, 7.51], [0.0, 3.96, 9.48], [1.98, 5.94, 11.47], [0.09, 4.01, 13.28], [1.9, 5.51, 15.78], [-0.39, 4.54, 18.86], [-1.98, 1.97, 7.51], [0.0, 7.92, 9.48], [-1.98, 1.98, 11.47], [0.02, 7.98, 13.52], [-1.77, 2.22, 15.29], [0.21, 7.96, 17.2], [1.34, 2.98, 30.93], [3.65, 7.61, 30.93], [-1.39, 2.28, 30.73], [-5.51, 4.35, 30.72], [-3.36, 8.24, 30.91], [0.42, 6.33, 30.91], [-0.47, 9.29, 30.77], [-2.47, 5.26, 30.77], [-1.47, 7.28, 29.3], [2.49, 5.3, 29.38], [-4.47, 6.47, 29.27], [1.54, 8.09, 29.26], [-2.62, 10.18, 29.26], [-0.32, 4.38, 29.26], [-3.45, 3.31, 29.51], [0.51, 1.33, 28.98], [-5.18, 4.18, 27.79], [-1.72, 2.45, 27.79], [-2.47, 5.29, 27.63], [-0.47, 9.27, 27.63], [3.47, 7.24, 27.64], [1.53, 3.35, 27.64], [0.37, 6.36, 27.5], [-3.31, 8.2, 27.5], [2.49, 5.3, 26.12], [0.51, 1.33, 26.01], [-0.43, 4.15, 26.02], [-2.51, 10.4, 26.02], [1.66, 8.32, 26.01], [-4.6, 6.24, 26.01], [-1.47, 7.28, 26.01], [-3.45, 3.31, 25.86], [-0.56, 9.09, 24.5], [-2.38, 5.47, 24.5], [-3.46, 8.21, 24.38], [0.46, 6.26, 24.24], [-1.48, 2.27, 24.39], [-5.45, 4.34, 24.44], [1.6, 3.45, 24.28], [3.23, 7.09, 24.21], [0.57, 1.24, 22.83], [-3.58, 3.3, 22.87], [1.47, 8.61, 22.57], [-4.56, 6.03, 22.62], [-0.41, 3.82, 22.52], [-2.46, 10.38, 22.84], [-5.24, 9.08, 22.65], [-1.47, 7.59, 22.53], [1.21, 8.31, 19.75], [-3.53, 8.67, 20.54], [3.35, 7.17, 21.1], [-6.11, 7.47, 20.79], [-2.22, 5.34, 21.65], [-0.86, 9.61, 20.98], [-5.93, 4.15, 20.56], [-0.43, 1.86, 20.35], [-2.78, 3.21, 20.12], [-1.39, 7.16, 19.61], [-1.77, 9.76, 18.45], [0.63, 6.12, 21.33], [-3.84, 5.86, 19.76], [-1.71, 2.08, 17.86], [-6.17, 6.1, 18.5], [2.09, 5.73, 18.84]], "largest_force_eV_per_A": 0.021}, "notes_on_the_results": {"warnings": ["The joined cell has rearranged, moving an atom of La in LaMg by 1.6 Å and an atom of Pd in Pd₁₃Te₃ by 2.8 Å, and another search could end elsewhere.", "The crystals have begun to react or mix, and the values include that. These atoms have lost at least half of their shortest bonds to their own crystal, and are bonded to the other: 1 La of LaMg (from Mg to Pd).", "In the joined cell, through much of the slab of LaMg, some distances between neighbours have changed by about 0.4 Å beyond any strain, so it may no longer have the structure that is named.", "Alone, the slab of Pd₁₃Te₃ has rearranged, moving an atom of Pd by 2.2 Å. Its bare levels are that slab's, and the work is measured against it.", "In the joined cell, through much of the slab of Pd₁₃Te₃, some distances between neighbours have changed by about 0.8 Å beyond any strain, so it may no longer have the structure that is named."]}, "run_times": ["structure search with the learned potential PET-MAD and D3 (94 atoms): 432 s on 16 vCPUs (AMD EPYC).", "r²SCAN+rVV10 relaxation of a slab in our DFT code, 6 runs (64 to 94 atoms): 86 to 326 s each on 16 vCPUs (AMD EPYC, Intel Xeon).", "r²SCAN+rVV10 single point of a slab in our DFT code, 6 runs (64 to 94 atoms): 98 to 299 s each on 16 vCPUs (AMD EPYC).", "r²SCAN+rVV10 relaxation of a slab in our DFT code (30 atoms): 96 s on 16 vCPUs (AMD EPYC).", "r²SCAN+rVV10 single point of a slab in our DFT code (30 atoms): 106 s on 16 vCPUs (AMD EPYC)."]}